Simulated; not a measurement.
{"formula": "C10H10Cl2N2O8", "space_group": "P2_1/c", "property": "electric field gradients and quadrupole couplings", "method": {"name": "r²SCAN+rVV10", "program": "dft", "known_error": "In our tests on 74 crystals, 83 quadrupole couplings of various elements lay typically 10% from the measured ones, and within 25% four times in five, though small ones can be far off."}, "notes": ["The gradients are for atoms at rest. Vzz is the tensor's principal value of largest size. A coupling is the size of eQVzz/h, for the isotope's tabulated quadrupole moment Q (Stone, IAEA, INDC(NDS)-0833, 2021). A site's number counts its element's sites in the structure's order.", "Our tests had no ²H, and no ¹⁴N in a molecule. Where water or a CH₃, NH₃ or NH₄ group turns, a measured coupling is an average, and can be far smaller.", "The remaining notes are on the crystal's structure and ground state.", "In a crystal of molecules, the gap in r²SCAN+rVV10 was typically 35 to 45% narrower than by G₀W₀ in our tests."], "caution": "Some of these results are doubtful; see the notes after them.", "structure": {"cell": {"a": 4.845, "b": 11.34, "c": 12.154, "beta": 107.64}, "sites": [["C", "4e", 0.0203, 0.0636, 0.4916], ["C", "4e", 0.0382, 0.7332, 0.4638], ["C", "4e", 0.0769, 0.6491, 0.9454], ["C", "4e", 0.159, 0.1019, 0.4125], ["C", "4e", 0.1884, 0.2208, 0.3959], ["H", "4e", 0.1044, 0.6623, 0.4178], ["H", "4e", 0.1115, 0.1131, 0.9424], ["H", "4e", 0.1793, 0.6261, 0.8807], ["H", "4e", 0.2418, 0.0416, 0.3615], ["H", "4e", 0.2882, 0.2556, 0.3342], ["O", "4e", 0.1832, 0.009, 0.8211], ["O", "4e", 0.3154, 0.5134, 0.5779], ["O", "4e", 0.4828, 0.5711, 0.774], ["O", "4e", 0.4974, 0.6305, 0.2773], ["N", "4e", 0.0892, 0.2011, 0.9571], ["Cl", "4e", 0.4724, 0.5097, 0.3114]], "relaxed_in": "r²SCAN+rVV10", "starting_structure": "a measured one from the Crystallography Open Database"}, "values": {"sites": {"C1": {"Vzz_1e21_V_per_m2": 3.57, "asymmetry": 0.32}, "C2": {"Vzz_1e21_V_per_m2": -3.59, "asymmetry": 0.75}, "C3": {"Vzz_1e21_V_per_m2": 3.16, "asymmetry": 0.23}, "C4": {"Vzz_1e21_V_per_m2": 3.34, "asymmetry": 0.31}, "C5": {"Vzz_1e21_V_per_m2": -3.43, "asymmetry": 0.81}, "H1": {"Vzz_1e21_V_per_m2": 2.7, "asymmetry": 0.08, "isotope": "2H", "quadrupole_coupling_size_MHz": 0.187, "highest_NQR_line_MHz": 0.144}, "H2": {"Vzz_1e21_V_per_m2": 2.96, "asymmetry": 0.13, "isotope": "2H", "quadrupole_coupling_size_MHz": 0.205, "highest_NQR_line_MHz": 0.16}, "H3": {"Vzz_1e21_V_per_m2": 2.76, "asymmetry": 0.08, "isotope": "2H", "quadrupole_coupling_size_MHz": 0.191, "highest_NQR_line_MHz": 0.147}, "H4": {"Vzz_1e21_V_per_m2": 2.77, "asymmetry": 0.08, "isotope": "2H", "quadrupole_coupling_size_MHz": 0.191, "highest_NQR_line_MHz": 0.148}, "H5": {"Vzz_1e21_V_per_m2": 2.74, "asymmetry": 0.06, "isotope": "2H", "quadrupole_coupling_size_MHz": 0.19, "highest_NQR_line_MHz": 0.145}, "O1": {"Vzz_1e21_V_per_m2": 19.7, "asymmetry": 0.03, "isotope": "17O", "quadrupole_coupling_size_MHz": 12.2, "highest_NQR_line_MHz": 3.65}, "O2": {"Vzz_1e21_V_per_m2": 19.5, "asymmetry": 0.03, "isotope": "17O", "quadrupole_coupling_size_MHz": 12.1, "highest_NQR_line_MHz": 3.62}, "O3": {"Vzz_1e21_V_per_m2": 19.5, "asymmetry": 0.03, "isotope": "17O", "quadrupole_coupling_size_MHz": 12.1, "highest_NQR_line_MHz": 3.62}, "O4": {"Vzz_1e21_V_per_m2": 19.5, "asymmetry": 0.01, "isotope": "17O", "quadrupole_coupling_size_MHz": 12.1, "highest_NQR_line_MHz": 3.62}, "N": {"Vzz_1e21_V_per_m2": 1.67, "asymmetry": 0.22, "isotope": "14N", "quadrupole_coupling_size_MHz": 0.826, "highest_NQR_line_MHz": 0.664}, "Cl": {"Vzz_1e21_V_per_m2": 0.21, "asymmetry": 0.86, "Vzz_axis": "at 36° to its shortest bond (to O)", "isotope": "35Cl", "quadrupole_coupling_size_MHz": 0.424, "highest_NQR_line_MHz": 0.237}}}, "ground_state": {"method": "r²SCAN+rVV10", "program": "dft", "energy_above_hull_meV_per_atom": 692, "magnetic_order": "none"}, "notes_on_the_results": {"notes": ["By Löwdin's projections, Cl's p orbital along the axis of Vzz holds 1.01 electrons, and the two across it 1.01 each on average. These counts move charge from anions to cations, so they compare only between sites with like neighbours, and to about 0.03 electron. In our tests an imbalance of under 0.2 electron followed the gradient poorly.", "Where the asymmetry is near 1, Vzz's sign and axis say little.", "The remaining notes are on the crystal's structure and ground state.", "Its volume ends 7% smaller than in the measured structure from which it began. The calculation leaves out thermal and zero-point expansion."]}, "run_times": {"this_property": ["r²SCAN+rVV10 single point with electric field gradients (64 atoms, 72 k-points): 28 s on 16 vCPUs (Intel Xeon).", "r²SCAN+rVV10 single point (64 atoms, 72 k-points): 37 s on 16 vCPUs (Intel Xeon).", "Together these used 17 vCPU-minutes."]}}